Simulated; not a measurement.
{"step": "AlH3(N(CH3)3)* → AlH3* + N(CH3)3*", "covered_by": "PF3*, 3 in the cell, or 3.0 a nm²", "face": "RhAl(110)", "about": "Part of a network of reactions for the thermal atomic layer deposition of RhAl on itself. The slab was cut from the crystal at rev-vdW-DF2's lattice (a = 2.990 Å), and is 6.4 Å thick, with its lowest 50% of atoms held and Al and Rh outermost. In rev-vdW-DF2 it had the lowest surface energy of 8 endings of 5 low-index faces that aren't polar, each in its smallest cell, at chemical potentials midway between those of the film's equilibria with its two neighbouring solids. In rev-vdW-DF2's tests of this slab with Cl, CO and an adatom, a finer k-mesh than the energies' moved an energy of adsorption by up to 0.04 eV (2.3%), a wider cell (where the site was the same) by 0.009 eV (0.5%), and more held layers by 0.06 eV (3.7%), where the percentages are of those energies' mean size.", "method": "Plane-wave PAW DFT in our DFT code. rev-vdW-DF2 made the structures and vibrations, from starts that learned potentials proposed, and r²SCAN+rVV10, optB88-vdW and RPBE are single points on those structures. optB88-vdW is close kin to rev-vdW-DF2, so their agreement shows little. RPBE has no dispersion, so it binds large fragments too weakly, to the slab and to each other. A star marks what is adsorbed. Energies are electronic, with no zero-point energy unless they say so. PET-MAD ran with D3 dispersion. The slab is Al32Rh32, with its lowest 32 atoms held, in a cell of 1.01 nm² by 27.5 Å, with a dipole correction. Its k-mesh is 2×2 shifted for structures and 3×3 for energies, which are extrapolated from a Gaussian smearing of 0.2 eV. Each energy had a search for lower electronic states. rev-vdW-DF2's also tested for a magnet, and the other methods have spin only where it found one. In a bond or a structure the slab's atoms are marked (s) and the layer's (l), and z is from the slab's highest atom under the layer alone. Atoms count as bonded within 1.22 times the sum of their covalent radii plus 0.1 Å, and hollows of different stacking aren't told apart. Wavenumbers are with the slab held still, so by the reduced mass the stretch of a bond to one of its atoms is too low, by up to about half where that atom is much the lighter. The layer is held still too, so the stretch of a heavy atom's bond to one of its light atoms can be several times too low. The layer's copies are spectators, and whatever the equation names is added to them. Every structure has that same count, which stay whole on the slab but are arranged anew, and its energy is taken against the layer alone, as its own search arranged it, which needn't be the lowest way. What is added can squeeze the spectators into the rest of a small cell, which can cost more than on a wide face at this coverage. Only a metal atom that is added, bare or in a complex, may bond to spectators, and not if one of its ligands is their like. Any other bond to one counts as another species, and so as another step. Whether such a layer would form, or last at a process's temperature, isn't tested here. Each reactant and product is at its lowest found, in a cell of its own with the whole layer. But AlH3(N(CH3)3)* was sought by landing the free molecule, so a lower form may lie behind a barrier. A path may pass through such a form, and the values still count from the given one.", "the_layer_alone_in_rev-vdW-DF2": {"copies_by_their_bonds": {"P to 1 Rh": 3}}, "search": "The learned potential PET-MAD began 36 scans and 80 guesses with the bonds half made, tried tops in 64 further arrangements of the spectators, and refined the lowest. DFT tried 2 of its lowest paths, and a lower one may exist. Moves between sites, of the spectators too, are taken to be faster than the step.", "known_errors": ["Against 15 barriers of small molecules on Ru, Rh, Ir and NiAl, derived from measurements (three are those of functionals that match molecular beams, one of them RPBE), the mean absolute error was 0.41 eV (46% of the mean size) in rev-vdW-DF2, 0.50 (55%) in r²SCAN+rVV10, 0.35 (39%) in optB88-vdW and 0.16 (18%) in RPBE. On average rev-vdW-DF2 put the 7 from the gas 0.56 eV (77%) too low, the 5 splittings on the surface 0.29 eV (31%) too low and the 3 recombinations 0.28 eV (22%) too high. In rev-vdW-DF2, 29 differences between them of over 0.2 eV (0.87 on average) were 58% off, and 86% had the right sign. So rev-vdW-DF2 missed our pass mark (0.2 eV and 25%, with differences under 50% off and 85% right in sign). RPBE met it. Trends between faces are barely tested. No measured case had a halogen, a precursor or a large ligand, or was on Mo or a silicide.", "In all 26 whole reactions that were checked against tabulated enthalpies (of metal halides, carbonyls and RuO₄), all four methods put the way from the gaseous precursor to the film too far uphill, by a mean 1.6 to 1.9 eV a molecule (47% to 57% of the mean size). Their spread doesn't show this error, and how it's shared among the steps is unknown.", "That check is of clean faces. Among spectators only two values were checked, water's binding among O on Ru and CO's barrier to burning among O on Rh (with 0.44 of a layer, against the measured 0.5), and the mean absolute error was 0.18 eV (20% of the mean size) in rev-vdW-DF2, 0.33 (37%) in r²SCAN+rVV10, 0.18 (21%) in optB88-vdW and 0.27 (30%) in RPBE. These are too few for a pass.", "A lower arrangement may exist. A fragment that is no step's reactant has seldom had such a start.", "Of 161 random states and tops on covered faces, a search twice as long from another seed found one lower by over 0.1 eV for 29 (18%), by 1.12 eV at most, and only a higher one for 25. It found one for 1 of the 2 that had none.", "In 14 random cases with no spin in the narrower cells, VASP's r²SCAN+rVV10 gave the saddles' heights over their two ends within 0.008 eV of this program's on average (1.0% of their mean size), and 0.04 eV at worst."], "outcome": "On the lowest proposed path DFT found no saddle, and its products relaxed straight back to the reactants. The path may rise further, so the barrier is a lower bound for it. The top is no stationary point: DFT relaxed it with its reacting coordinates held where PET-MAD's path was highest, and with springs on any other bond within the adsorbate that was about to part.", "top_above_the_reactants_eV": {"covered": {"r²SCAN+rVV10": 1.41, "optB88-vdW": 1.32, "RPBE": 0.7}, "clean": {"rev-vdW-DF2": 0.9, "r²SCAN+rVV10": 0.99, "optB88-vdW": 0.89, "RPBE": 0.81}}, "top_above_the_free_molecule_eV": {"covered": {"r²SCAN+rVV10": -2.07, "optB88-vdW": -1.63, "RPBE": -1.02, "signs": "agree"}, "clean": {"rev-vdW-DF2": -2.28, "r²SCAN+rVV10": -2.64, "optB88-vdW": -2.14, "RPBE": -1.43}}, "entrance": "PET-MAD pressed the molecule through the layer onto the slab and lifted it off in several ways, and DFT relaxed only the highest point of the lowest one or two, with the height of its centre held and springs that keep its bonds from stretching far, which can raise it. A point whose layer then moved by over 0.8 Å is passed over, so the easiest way in may be lower. It lay 3.8 Å from the slab, and at -0.26 eV against the free molecule in rev-vdW-DF2. So no clear barrier over the gas was seen, but the potential may hide one further in. The layer moved by up to 0.7 Å in that relaxation, so a point further in may lie higher.", "rates": {"about": "By transition-state theory, at kT/h over the highest in free energy of the top and the two sides, with no tunnelling, diffusion or count of equivalent paths. Where two fragments meet, a constant is per site, and is to be multiplied by both coverages. The adsorbate's atoms vibrate harmonically on a rigid slab, with imaginary modes and those under 50 cm⁻¹ raised to that, which understates the entropy of what is loosely bound. They leave out the layer's own vibrations and the entropy of its arrangements. The products apart have no energy here, so no rise to them is counted.", "°C": [200, 300, 400], "forward": {"rev-vdW-DF2_zero_point_change_to_the_top_eV": -0.11, "rev-vdW-DF2_prefactor_over_the_top_at_300_°C_per_s": "1.6e+14", "log10_rate_constant_per_s": {"rev-vdW-DF2": [1.5, 3.8, 5.5], "r²SCAN+rVV10": [0.2, 2.7, 4.5], "optB88-vdW": [1.1, 3.5, 5.2], "RPBE": [7.7, 9.0, 9.8], "range": [7.5, 6.3, 5.3], "range_without_RPBE": [1.3, 1.1, 1.0]}}, "from_the_gas": {"about": "Of an ideal gas that is trapped at every collision, and then either leaves or takes this step, on 15 sites a nm². It assumes a free way to where the path begins, which may be a ready hole in the layer, so the real chance may be orders of magnitude lower.", "collisions_per_site_and_s_at_10_Pa": [8600.0, 7800.0, 7200.0], "log10_chance_per_collision_if_the_way_in_is_free": {"rev-vdW-DF2": [0.0, 0.0, 0.0], "r²SCAN+rVV10": [0.0, 0.0, 0.0], "optB88-vdW": [0.0, 0.0, 0.0], "RPBE": [0.0, 0.0, 0.0], "range": [0.0, 0.0, 0.0], "range_without_RPBE": [0.0, 0.0, 0.0]}}}, "in_rev-vdW-DF2": {"apart": {"AlH3(N(CH3)3)*": "Al to 1 Al and 2 Rh; H to 1 Al; H to 1 Rh (×2)"}, "along_the_path": {"before": {"eV_against_the_top_on_the_structures_mesh": -1.21, "parting_Al1–N6_Å": 2.0, "bonded": "Al to 1 Al and 2 Rh; H to 1 Al; H to 1 Rh (×2)"}, "top": {"eV_against_the_top_on_the_structures_mesh": 0.0, "parting_Al1–N6_Å": 4.17, "bonded": "Al to 2 Al and 2 Rh; H to 1 Rh (×2)"}}, "at_the_top": {"bonds_to_the_slab_Å": {"Al1–Rh(s)": [2.44, 2.49], "Al1–Al(s)": [2.86, 3.14], "H16–Rh(s)": [1.66], "H17–Rh(s)": [1.67]}, "own_bonds_Å": {"C2–N6": 1.46, "N6–C7": 1.46, "N6–C11": 1.46, "Al1–H15": 1.58, "Al1–H16": 1.89, "Al1–H17": 1.89}, "bader_charge_e": 0.66, "bader_charges_e": {"Al1": 2.01, "C2": 0.34, "N6": -0.95, "C7": 0.34, "C11": 0.34}, "work_function_eV": {"the_layer_alone": 5.28, "with_it": 4.85}, "wavenumbers_cm-1": "23 37 41 56 91 101 103 181 235 264 282 289 294 302 359 405 413 420 520 818 821 872 1027 1028 1034 1084 1085 1156 1257 1258 1389 1390 1425 1431 1431 1435 1450 1458 1458 1680 1704 1933 2810 2812 2826 2972 2978 2984 3021 3025 3032", "to_the_nearest_spectators_Å": ["H9–F(l) 2.55", "H17–F(l) 2.60", "Al1–F(l) 3.68"]}}, "doubts": ["Some of these results are doubtful; see the notes after them."], "notes_on_the_results": {"doubts": ["On PET-MAD 16 of 112 starts of AlH3(N(CH3)3)* on the clean face broke up, so it may split as it lands. Its state is only the lowest that stayed whole."]}, "run_times": ["a search for a fragment's layers with the learned potential PET-MAD (96 atoms): 1,509 s on 16 vCPUs (AMD EPYC).", "anneals by molecular dynamics, and relaxations with a learned potential, and not DFT (76 atoms): 101 s on one shared H100.", "relaxations with a learned potential, and not DFT (76 atoms): 2 s on one shared H100.", "rev-vdW-DF2 relaxation of a slab in our DFT code, 5 runs (76 atoms): 58 to 132 s each on 16 vCPUs (AMD EPYC, Intel Xeon).", "rev-vdW-DF2 single point on a slab in our DFT code, with a search for lower electronic states, 4 runs (76 to 93 atoms): 109 to 698 s each on 16 vCPUs (AMD EPYC, Intel Xeon).", "a search for a fragment's poses with the learned potential PET-MAD (81 atoms): 670 s on 16 vCPUs (AMD EPYC).", "a search for a step's saddles with the learned potential PET-MAD, 2 runs (81 to 93 atoms): 1,495 to 3,516 s each on 16 vCPUs (Intel Xeon).", "a search for a fragment's poses among spectators with the learned potential PET-MAD (93 atoms): 941 s on 16 vCPUs (Intel Xeon).", "rev-vdW-DF2 search for a saddle and its ends in our DFT code, with the learned potential PET-MAD choosing the steps (93 atoms): 490 s on 16 vCPUs (AMD EPYC).", "r²SCAN+rVV10 single point on a slab in our DFT code, with a search for lower electronic states, 2 runs (76 to 93 atoms): 97 to 396 s each on 16 vCPUs (AMD EPYC, Intel Xeon).", "optB88-vdW single point on a slab in our DFT code, with a search for lower electronic states, 2 runs (76 to 93 atoms): 34 to 46 s each on 16 vCPUs (AMD EPYC).", "RPBE single point on a slab in our DFT code, with a search for lower electronic states, 2 runs (76 to 93 atoms): 29 to 47 s each on 16 vCPUs (AMD EPYC, Intel Xeon).", "rev-vdW-DF2 force constants of an adsorbate by finite differences in our DFT code, 3 runs (93 atoms): 354 to 902 s each on 16 vCPUs (AMD EPYC, Intel Xeon)."]}